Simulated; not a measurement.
{"formula": "ZrRhIrGa", "space_group": "I-4m2", "property": "Bader charges", "method": {"name": "r²SCAN, with Bader's analysis of the density", "program": "our DFT code", "known_error": "In our tests on over 100 crystals, our DFT code's and VASP's mean charges of an element differed by 0.01 e in the median, and by about 0.3 e at most, in perchlorates, where our DFT code's match a calculation with all the electrons."}, "notes": ["A Bader charge is not an oxidation state: in a salt it's usually smaller, and in an alloy it also counts how the atoms share the space.", "Our own script averages the atoms' charges, and gives any maximum of the density on a bond between two like atoms of a non-metal or metalloid to those atoms.", "Electrons between the atoms, as in an electride, count as an atom's unless the density has a maximum there.", "The values leave out spin–orbit coupling."], "structure": {"cell": {"a": 4.218, "c": 7.045}, "sites": [["Zr", "2a", 0, 0, 0], ["Rh", "2c", 0, 0.5, 0.25], ["Ir", "2d", 0, 0.5, 0.75], ["Ga", "2b", 0, 0, 0.5]], "relaxed_in": "r²SCAN", "starting_structure": "a calculated one from the Alexandria database"}, "values": {"mean_charges_e": {"Zr": 1.75, "Rh": -0.79, "Ir": -1.35, "Ga": 0.39}, "mean_basin_volumes_Å3": {"Zr": 11.8, "Rh": 17.5, "Ir": 20.7, "Ga": 12.6}}, "ground_state": {"method": "r²SCAN", "program": "our DFT code", "energy_above_hull_meV_per_atom": 0, "magnetic_order": "none"}, "notes_on_the_results": {"notes": ["The remaining notes are on the crystal's structure and ground state.", "The crystal's relaxation began in space group F-43m with 4 atoms in the primitive cell, and didn't keep that symmetry."]}, "run_times": {"this_property": ["Our DFT code, r²SCAN single point with Bader charges (8 atoms, 1,728 k-points): 1.8 min on 4 vCPUs (Intel Xeon)."]}}